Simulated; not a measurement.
{"formula": "RbFe2Cl8", "space_group": "C2/m", "property": "relaxed structure and formation energy", "method": {"name": "r²SCAN+U+rVV10 (U = 2.5 eV on Fe)", "program": "dft", "known_error": "On oxides and halides with a U in our tests, it missed measured formation enthalpies by 0.03 eV per atom and volumes by 2% on average. Its competing phases and elements may have used any of our builds. Put on one zero, their energies agreed within 0.13 meV per atom in nine of ten, but about one magnetic run in fifty ended in another state."}, "notes": ["A learned potential took the relaxation's first steps, and DFT finished it. No distortion of lower symmetry was looked for, except any that an order of spins or orbitals brings, so the crystal may be unstable against one.", "The hull is built from a list of measured and predicted phases of these elements, in the same method. Most of those were relaxed by a learned potential and then loosely by DFT, which in a few left the potential's cell as it was.", "The energies of the metals with a U, and of O₂, F₂ and Cl₂, each have a shift that is fitted to measured formation enthalpies.", "The states at the Fermi level are averaged over about 0.1 eV.", "A label such as Cl1 counts that element's sites, in the structure's order.", "The formation energy is relative to bcc Rb, Fe's fitted energy and Cl₂'s fitted energy.", "Our list of phases has no other structure of this formula, so none was compared.", "r²SCAN+U+rVV10 can choose the wrong magnetic order, or give one to a crystal that really has none."], "caution": "Some of these results are doubtful; see the notes after them.", "values": {"formation_energy_eV_per_atom": -1.108, "energy_above_hull_meV_per_atom": 98, "band_gap_eV": 0.0, "states_at_fermi_level_per_eV_per_atom": 0.11, "unenhanced_sommerfeld_coefficient_mJ_per_K2_per_mol_of_atoms": 0.26, "density_g_per_cm3": 2.51, "volume_Å3_per_atom": 28.86, "magnetic_order": "antiferromagnetic", "kind_of_order_is_decided_in_this_method": true, "net_moment_μB_per_formula_unit": 0.0, "dimensions_of_bonding": 3, "is_polar": false, "nearest_neighbours_Å": {"Fe–Cl": 2.18, "Rb–Cl": 3.32}, "neighbours": {"Rb": "10 Cl (2 at 3.32, 4 at 3.45 and 4 at 3.53 Å)", "Fe": "4 Cl (1 at 2.18, 1 at 2.19 and 2 at 2.20 Å) [FeCl₄ tetrahedron, angles 96 to 113°]", "Cl1": "1 Fe at 2.18 Å and 1 Rb at 3.32 Å", "Cl2": "1 Fe at 2.19 Å and 2 Rb at 3.53 Å", "Cl3": "1 Fe at 2.20 Å and 1 Rb at 3.45 Å"}, "lowest_mixture_of_other_formulas": [{"formula": "FeCl3", "space_group": "R-3", "share_of_atoms": 0.606, "formation_energy_eV_per_atom": -1.054, "structure_is_from": "the Materials Project"}, {"formula": "Rb3Fe2Cl9", "space_group": "P-3m1", "share_of_atoms": 0.212, "formation_energy_eV_per_atom": -1.632, "structure_is_from": "our own calculations"}, {"formula": "RbCl3", "space_group": "Pnma", "share_of_atoms": 0.182, "formation_energy_eV_per_atom": -1.216, "structure_is_by_analogy": true}], "energy_above_that_mixture_meV_per_atom": 98}, "structure": {"cell": {"a": 13.062, "b": 6.225, "c": 8.411, "beta": 111.8}, "sites": [["Rb", "2a", 0, 0, 0], ["Fe", "4i", 0.2018, 0, 0.674], ["Cl", "4i", 0.1773, 0, 0.4031], ["Cl", "4i", 0.3767, 0, 0.8391], ["Cl", "8j", 0.1132, 0.2624, 0.7436]], "relaxed_in": "r²SCAN+U+rVV10 (U = 2.5 eV on Fe)", "before_relaxation": {"source": "a calculated one from the Alexandria database", "space_group": "C2/m", "cell": {"a": 13.713, "b": 6.685, "c": 8.717, "beta": 113.39}, "sites": [["Rb", "2a", 0, 0, 0], ["Fe", "4i", 0.2009, 0, 0.6952], ["Cl", "4i", 0.163, 0, 0.4286], ["Cl", "4i", 0.3742, 0, 0.8257], ["Cl", "8j", 0.1327, 0.2536, 0.7711]]}}, "notes_on_the_results": {"notes": ["Occupations of the d shells' natural orbitals, out of 1 for each spin, with U = 2.5 eV on Fe: Fe, majority 1.00 × 3, 0.99, 0.97 and minority 0.27, 0.26, 0.24, 0.13 × 2.", "The electrons with a U may settle in several states, and this is the lowest that a search found in this cell.", "Its Fermi level lies about 0.6 eV below a gap of about 1.9 eV, with 1 hole between them for every 11 atoms.", "The crystal comes out as a metal with its U, which suits insulators: a U favours moments, and an order of charges or orbitals that would open a gap can be missed."]}, "run_times": {"relaxation_and_ground_state": ["The learned potential PET-OMat, first guess at the structure, which DFT may not use (11 atoms): 7 s on 4 vCPUs (AMD EPYC).", "r²SCAN+U+rVV10 single point, 6 runs (11 atoms): from 18 s (30 k-points, spin-polarised) to 34 s (100 k-points, light settings) on 4 vCPUs (Intel Xeon), summing to 2.3 min.", "r²SCAN+U+rVV10 single point, 22 runs (spin-polarised): from 7 s (11 atoms, 100 k-points, light settings) to 99 s (11 atoms, 192 k-points, light settings) on 16 vCPUs, summing to 10 min.", "r²SCAN+U+rVV10 search for the lowest filling of the orbitals, 2 runs (11 atoms, 12 k-points, spin-polarised, light settings): 39 s to 3.8 min each on 4 vCPUs (Intel Xeon).", "r²SCAN+U+rVV10 relaxation, 2 runs (11 atoms, spin-polarised): 68 s (135 k-points, 7 steps) and 95 s (120 k-points, 9 steps) on 16 vCPUs (Intel Xeon).", "r²SCAN+U+rVV10 single point with band energies (11 atoms, 288 k-points, bands at 216 k-points, spin-polarised): 83 s on 16 vCPUs (Intel Xeon).", "Together these used 4.2 vCPU-hours."]}}